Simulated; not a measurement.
{"formula": "Li6Gd(BO3)3", "space_group": "P2_1/c", "property": "Bader charges", "method": {"name": "r²SCAN, with Bader's analysis of the density", "program": "our DFT code", "known_error": "In our tests on over 100 crystals, our DFT code's and VASP's mean charges of an element differed by 0.01 e in the median, and by about 0.3 e at most, in perchlorates, where our DFT code's match a calculation with all the electrons."}, "notes": ["Sites are numbered by element in the order of the structure's list, and are given only where an element's atoms differ by 0.05 e or more.", "A Bader charge is not an oxidation state: in a salt it's usually smaller, and in an alloy it also counts how the atoms share the space.", "Our own script averages the atoms' charges, and gives any maximum of the density on a bond between two like atoms of a non-metal or metalloid to those atoms.", "The remaining notes are on the crystal's structure and ground state.", "The gap in r²SCAN is typically 20 to 30% too narrow, by our tests.", "r²SCAN can choose the wrong magnetic order, or give one to a crystal that really has none."], "caution": "The crystal's structure or ground state is in some doubt; see the notes after the results.", "structure": {"cell": {"a": 7.207, "b": 16.4, "c": 6.672, "beta": 105.39}, "sites": [["Li", "4e", 0.0588, 0.2042, 0.0479], ["Li", "4e", 0.0463, 0.5298, 0.1704], ["Li", "4e", 0.1933, 0.0346, 0.0556], ["Li", "4e", 0.2141, 0.7056, 0.8664], ["Li", "4e", 0.362, 0.5518, 0.9193], ["Li", "4e", 0.4288, 0.5031, 0.3243], ["Gd", "4e", 0.4194, 0.1898, 0.8477], ["B", "4e", 0.058, 0.1142, 0.6882], ["B", "4e", 0.2121, 0.6199, 0.4981], ["B", "4e", 0.4158, 0.1344, 0.3382], ["O", "4e", 0.0351, 0.5874, 0.4126], ["O", "4e", 0.0738, 0.1971, 0.726], ["O", "4e", 0.1072, 0.5772, 0.9245], ["O", "4e", 0.221, 0.0676, 0.7707], ["O", "4e", 0.2368, 0.7015, 0.5544], ["O", "4e", 0.3472, 0.1839, 0.1667], ["O", "4e", 0.3777, 0.5729, 0.538], ["O", "4e", 0.4135, 0.0521, 0.3236], ["O", "4e", 0.5035, 0.6728, 0.9733]], "relaxed_in": "r²SCAN", "starting_structure": "a measured one from the Crystallography Open Database"}, "values": {"mean_charges_e": {"Li": 0.9, "Gd": 2.21, "B": 2.4, "O": -1.65}, "charges_of_unlike_sites_e": {"O1": -1.68, "O2": -1.64, "O3": -1.69, "O4": -1.65, "O5": -1.64, "O6": -1.59, "O7": -1.64, "O8": -1.69, "O9": -1.61}, "mean_basin_volumes_Å3": {"Li": 3.1, "Gd": 13.9, "B": 1.7, "O": 16.9}}, "ground_state": {"method": "r²SCAN", "program": "our DFT code", "energy_above_hull_meV_per_atom": 6, "magnetic_order": "antiferromagnetic", "kind_of_order_is_decided_in_this_method": false}, "notes_on_the_results": {"notes": ["The remaining notes are on the crystal's structure and ground state.", "The magnetic order is undecided, since the lowest states are too close to rank with confidence.", "The gap depends on the order: in r²SCAN and on the same k-points, another state, with a net moment of 3.5 μB per formula unit, has a gap that is 0.06 eV narrower."]}, "run_times": {"this_property": ["Our DFT code, r²SCAN single point with Bader charges (76 atoms, 60 k-points, spin-polarised): 6.6 min on 16 vCPUs (AMD EPYC)."]}}